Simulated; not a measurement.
{"formula": "Pd4Si", "space_group": "Cmmm", "property": "electric field gradients and quadrupole couplings", "method": {"name": "r²SCAN", "program": "our DFT code", "known_error": "In our tests on 74 crystals, 83 quadrupole couplings of various elements lay typically 10% from the measured ones, and within 25% four times in five, though small ones can be far off."}, "notes": ["The gradients are for atoms at rest. Vzz is the tensor's principal value of largest size. A coupling is the size of eQVzz/h, for the isotope's tabulated quadrupole moment Q (Stone, IAEA, INDC(NDS)-0833, 2021). A site's number counts its element's sites in the structure's order."], "caution": "Some of these results are doubtful; see the notes after them.", "values": {"sites": {"Pd1": {"Vzz_1e21_V_per_m2": -1.28, "asymmetry": 0.29, "Vzz_axis": "along c", "isotope": "105Pd", "quadrupole_coupling_size_MHz": 20.5, "highest_NQR_line_MHz": 6.04}, "Pd2": {"Vzz_1e21_V_per_m2": -2.12, "asymmetry": 0.55, "Vzz_axis": "along a", "isotope": "105Pd", "quadrupole_coupling_size_MHz": 33.9, "highest_NQR_line_MHz": 9.66}, "Si": {"Vzz_1e21_V_per_m2": 0.68, "asymmetry": 0.13}}}, "structure": {"cell": {"a": 3.986, "b": 9.819, "c": 3.871}, "sites": [["Pd", "4i", 0, 0.3569, 0], ["Pd", "4j", 0, 0.1452, 0.5], ["Si", "2a", 0, 0, 0]], "relaxed_in": "r²SCAN", "starting_structure": "a calculated one from the Alexandria database"}, "ground_state": {"method": "r²SCAN", "program": "our DFT code", "energy_above_hull_meV_per_atom": 20, "magnetic_order": "none"}, "notes_on_the_results": {"notes": ["By Löwdin's projections, Pd1's d orbitals hold 9.35 electrons, and dxy + dx²−y² − (dxz + dyz)/2 − dz² is −0.11, with z along the axis of Vzz; Pd2's d orbitals hold 9.33 electrons, and dxy + dx²−y² − (dxz + dyz)/2 − dz² is −0.13, with z along the axis of Vzz. These counts move charge from anions to cations, so they compare only between sites with like neighbours, and to about 0.03 electron. A positive imbalance makes Vzz more positive, but uneven p orbitals, which aren't counted, often outweigh it.", "The gradient at Pd1 and Pd2 is what is left of large parts that cancel. In our repeats of gradients over 0.3 × 10²¹ V/m² that passed our other checks, our DFT code's and VASP's sizes differed by over a quarter at 3 of 36 sites of Pd and 12 of 55 of Pt.", "At Si, a coarser mesh of k-points may change the gradient by up to a quarter, or by 0.04 × 10²¹ V/m² where it is small."]}, "run_times": {"this_property": ["Our DFT code, r²SCAN single point with electric field gradients (5 atoms, 5,040 k-points): 10 s on 16 vCPUs (AMD EPYC).", "Our DFT code, r²SCAN single point with electric field gradients (5 atoms, 2,600 k-points): 23 s on 4 vCPUs (AMD EPYC).", "Our DFT code, r²SCAN single point (5 atoms, 1,200 k-points): 12 s on 4 vCPUs (AMD EPYC).", "Together these used 5.0 vCPU-minutes."]}}